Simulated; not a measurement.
{"formula": "Y6TaO12", "space_group": "R-3", "property": "effective masses", "method": {"name": "r²SCAN without spin–orbit coupling or phonons, as the bare bands' conductivity masses, averaged over each edge's carriers at 300 K", "program": "The DFT code and BoltzTraP2 26.3.1"}, "notes": ["A carrier's mass is the harmonic mean over directions.", "The distance to the next band is the least at one k-point, among the states within 0.1 eV of the edge.", "The masses are averaged over magnetic domains.", "The moments are held in their order, which a real crystal may have lost at 300 K. Another order, even of nearly the same energy, can halve or double a heavy mass.", "The remaining notes are on the crystal's structure and ground state.", "Where the moments lie on non-metals, the gap in r²SCAN can be far narrower than a hybrid functional's.", "r²SCAN can choose the wrong magnetic order, or give one to a crystal that really has none."], "caution": "Some of these results are doubtful; see the notes after them.", "values": {"electron_mass_mₑ": 6.5, "electron_masses_by_direction_mₑ": {"in the ab plane": 5.8, "along c": 8.5}, "electron_density_of_states_mass_mₑ": 6.0, "effective_density_of_conduction_states_at_300_K_per_cm3": 3.6e+20, "distance_to_the_next_conduction_band_of_its_spin_eV": 4.06, "hole_mass_mₑ": 7.3, "hole_masses_by_direction_mₑ": {"in the ab plane": 7.7, "along c": 6.7}, "hole_density_of_states_mass_mₑ": 8.8, "effective_density_of_valence_states_at_300_K_per_cm3": 6.5e+20, "distance_to_the_next_valence_band_of_its_spin_eV": 0.0}, "structure": {"cell": {"a": 9.79, "c": 9.299}, "sites": [["Y", "18f", 0.0513, 0.2607, 0.6499], ["Ta", "3a", 0, 0, 0], ["O", "18f", 0.04, 0.2255, 0.3996], ["O", "18f", 0.0403, 0.1919, 0.8891]], "relaxed_in": "r²SCAN", "starting_structure": "a calculated one from the Alexandria database"}, "ground_state": {"method": "r²SCAN", "program": "dft", "energy_above_hull_meV_per_atom": 20, "magnetic_order": "antiferromagnetic"}, "notes_on_the_results": {"notes": ["The gap of these bands, 0.64 eV, is well under HSE06's, 1.70, so their edges may be other states than the real ones, or have other shapes.", "The magnetic cell is twice as large as the crystal's primitive cell. That folds the bands, so the next band can be the same one, brought from another wavevector.", "The remaining notes are on the crystal's structure and ground state.", "In its magnetic order, a distortion strains the crystal by up to 2.1% and shifts atoms by up to 0.08 Å, which is averaged out in the structure that is given."], "on_the_method": {"known_error": "We have no test on magnets or on bands as narrow as its electrons' and holes', whose masses depend strongly on the functional, and whose real carriers often hop as small polarons."}}, "run_times": {"this_property": ["r²SCAN single point with band energies, 8 runs (38 atoms, 216 k-points, spin-polarised): from 2.8 min (bands at 71 k-points) to 8.1 min (bands at 288 k-points) on 16 vCPUs, summing to 45 min.", "BoltzTraP2, band interpolation and Boltzmann transport (38 atoms, 22 bands, 448 irreducible k-points): 14 s on 4 vCPUs (AMD EPYC).", "Together these used 12 vCPU-hours."]}}